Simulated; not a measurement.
{"formula": "YCo2Sn2", "space_group": "P2_1/m", "property": "orbital make-up of the electronic states", "method": {"name": "r²SCAN, with Löwdin's projections of the states", "program": "our DFT code", "known_error": "In our tests on 61 crystals, our DFT code and VASP agreed within 0.05 eV on a centre and 1 point on a share nine times in ten, but another choice of orbitals often changes a share by 10 to 60% of itself, and typically moves a centre by 0.1 eV, or by 0.3 for an early metal's d and 0.7 for a metal's p."}, "notes": ["Our DFT code projects the states on free atoms' orbitals, made orthogonal by Löwdin's method, and our own script averages over energy, so counts and shares are approximate.", "A shell's centre is the mean energy of the middle 80% of its filled states, over all its element's atoms, and its marks are the means around their 10% and 90% points. Its count includes its share of the bonds, so a formally empty shell has one too.", "Energies are from the Fermi level, and states are counted down to −12 eV, or −17 for Y 4d, Sn 5s and Sn 5p. A shell may have gaps between its marks, so its centre is a mean and needn't be a level. Weight in a distant band can pull a mark far out, and the centre too.", "Densities of states are of both spins, and are converged to about 5%, except beside narrow peaks and in dips. Those at the Fermi level are averaged over about 0.1 eV, so beside a steep edge they take in its tail.", "The rest of the states lies in shells that aren't named, such as most elements' outer s, or in no orbital, as between the atoms. Most metals' empty p shells aren't projected on, so their neighbours' counts and shares take in part of that weight.", "The d shell of Y is wide enough to take in part of the neighbours' states, so its weight in the filled states and at the Fermi level can be too high.", "These states are calculated without spin–orbit coupling, which would split Sn 5p.", "The remaining notes are on the crystal's structure and ground state.", "r²SCAN puts the magnetic metals Cr, Fe and Co too low in energy beside many of their compounds, so one that has been made can seem unstable, most of all where that element is among its competing phases.", "r²SCAN can give a metal moments that are too large, or that the real one lacks, and can choose the wrong order."], "values": {"filled_shells": {"Y 4d": {"electrons_per_atom": 2.1, "centre_eV": -2.36, "lower_mark_eV": -6.9, "upper_mark_eV": -0.4}, "Co 3d": {"electrons_per_atom": 8.0, "centre_eV": -1.76, "lower_mark_eV": -3.3, "upper_mark_eV": -0.6}, "Sn 5s": {"electrons_per_atom": 1.4, "centre_eV": -8.0, "lower_mark_eV": -10.0, "upper_mark_eV": -3.9}, "Sn 5p": {"electrons_per_atom": 3.0, "centre_eV": -3.23, "lower_mark_eV": -6.1, "upper_mark_eV": -1.0}}, "states_at_the_fermi_level_per_eV_per_atom": 0.62, "mean_states_per_eV_per_atom_in_ranges_from_the_fermi_level": {"−1.5 to 0 eV": 1.25, "−0.3 to 0 eV": 0.65, "0 to 0.3 eV": 0.73, "0 to 1.5 eV": 0.55}, "shares_at_the_fermi_level_percent": {"Co 3d": 59, "Y 4d": 16, "Sn 5p": 15, "Sn 5s": 2, "the rest": 7}, "states_at_the_fermi_level_per_eV_per_atom_of_its_element": {"Y 4d": 0.51, "Co 3d": 0.92, "Sn 5s": 0.033, "Sn 5p": 0.23}}, "structure": {"cell": {"a": 4.4, "b": 4.391, "c": 10.025, "beta": 92.55}, "sites": [["Y", "2e", 0.2424, 0.25, 0.2649], ["Co", "2e", 0.2279, 0.25, 0.8732], ["Co", "2e", 0.7269, 0.25, 0.4999], ["Sn", "2e", 0.2441, 0.25, 0.6285], ["Sn", "2e", 0.744, 0.25, 0.0001]], "relaxed_in": "r²SCAN", "starting_structure": "a guess, made by putting other elements into a known structure and scaling its cell"}, "ground_state": {"method": "r²SCAN", "program": "our DFT code", "energy_above_hull_meV_per_atom": 179, "magnetic_order": "antiferromagnetic"}, "notes_on_the_results": {"notes": ["Within 1.5 eV of the Fermi level the density of states, per eV and atom and averaged over about 0.1 eV, is highest (1.91) at −1.45 eV. Within 1.5 eV of the Fermi level it is lowest (0.36) at +1.15 eV.", "The remaining notes are on the crystal's structure and ground state.", "The crystal's relaxation began in space group P4/nmm with 10 atoms in the primitive cell, and didn't keep that symmetry."]}, "run_times": {"this_property": ["Our DFT code, r²SCAN single point with density of states (20 atoms, 128 k-points, 840-point k-mesh for the density of states, spin-polarised): 3.1 min on 16 vCPUs (AMD EPYC)."]}}